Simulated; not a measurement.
{"formula": "C8H12Li2N2O13", "space_group": "P2_1/m", "property": "surface energy and band edges", "of": {"face": "(1 0 -1)", "termination": "O, with 2 H at 0.20 Å beneath it as cut"}, "method": {"name": "r²SCAN+rVV10 on a slab, with HSE06 for the band edges that are marked so", "program": "dft", "known_error": "In our tests on ten faces, ionisation energies were on average 0.4 eV off in HSE06 and 0.8 in r²SCAN, and up to 1.1 and 1.7 too low (MgO), and seven faces' affinities 0.3 and 0.4 eV off on average, and up to 0.9 and 1.2; the surface energy is untested."}, "notes": ["The band edges are the crystal's own, and leave out the face's states in the gap.", "Layers, chains or molecules can stay where they began, with forces under the limit, so the outer atoms' moves are unsure.", "The cut breaks 1.7 Li–O (2.10 Å) bonds per nm², for the two new faces together.", "The slab is bare and stoichiometric. A learned potential (PET-OMat) chose its cut, and r²SCAN+rVV10 relaxed it from the crystal's own positions, with its middle held. A reconstruction may have been missed.", "The remaining notes are on the crystal's structure and ground state.", "The gap in r²SCAN+rVV10 is typically 20 to 30% too narrow, by our tests."], "structure": {"cell": {"a": 6.543, "b": 11.661, "c": 8.536, "beta": 99.93}, "sites": [["Li", "2e", 0.1259, 0.25, 0.4483], ["Li", "2e", 0.6645, 0.25, 0.4406], ["C", "4f", 0.1733, 0.0469, 0.9102], ["C", "4f", 0.256, 0.1505, 0.0103], ["C", "4f", 0.3882, 0.1506, 0.1597], ["C", "4f", 0.4879, 0.0519, 0.2627], ["O", "2e", 0.4357, 0.25, 0.5849], ["O", "2e", 0.9117, 0.25, 0.2374], ["O", "2e", 0.9213, 0.25, 0.6016], ["O", "4f", 0.0666, 0.0641, 0.7788], ["O", "4f", 0.1594, 0.0857, 0.4214], ["O", "4f", 0.2192, 0.5537, 0.9656], ["O", "4f", 0.3823, 0.5757, 0.6204], ["O", "4f", 0.4383, 0.5526, 0.2212], ["N", "2e", 0.196, 0.25, 0.9416], ["N", "2e", 0.4489, 0.25, 0.2265], ["H", "4f", 0.0324, 0.6844, 0.3298], ["H", "4f", 0.0605, 0.0372, 0.3525], ["H", "4f", 0.1297, 0.6835, 0.8292], ["H", "4f", 0.2372, 0.0334, 0.4986], ["H", "4f", 0.3305, 0.5552, 0.1061], ["H", "4f", 0.4685, 0.1835, 0.6533]], "relaxed_in": "r²SCAN+rVV10", "starting_structure": "a measured one from the Crystallography Open Database", "slab": {"atoms": 222, "thickness_A": 16.8, "surface_cell": {"a": 9.82, "b": 11.66, "gamma": 90.0}}}, "values": {"surface_energy_J_per_m2": 0.18, "ionisation_energy_eV": 7.17, "electron_affinity_eV": 4.31, "ionisation_energy_hse06_eV": 8.05, "electron_affinity_hse06_eV": 3.97, "gap_at_face_eV": 2.66, "filled_surface_states_above_valence_top_eV": 0.2, "tensile_surface_stress_averaged_over_directions_N_per_m": -0.3, "outer_atoms_move_out_from_slab_middle_A": {"O": -0.44}}, "ground_state": {"method": "r²SCAN+rVV10", "program": "dft", "energy_above_hull_meV_per_atom": 116, "magnetic_order": "none"}, "notes_on_the_results": {"notes": ["Another cut of this face gives 0.17 J/m².", "The remaining notes are on the crystal's structure and ground state.", "Its volume ends 7% smaller than in the measured structure from which it began. The calculation leaves out thermal and zero-point expansion."]}, "run_times": {"this_property": ["The learned potential PET-OMat, first guess at the structure, which DFT may not use (74 atoms): 54 s on 4 vCPUs (AMD EPYC).", "The learned potential PET-OMat, screening and relaxations of candidate slabs, 5 runs: from 9 s (at most 128 atoms) to 17 min (at most 200 atoms, 5 faces) on 16 vCPUs, summing to 38 min.", "r²SCAN+rVV10 relaxation in a fixed cell, 10 runs (cell with vacuum): from 28 s (74 atoms, 6 k-points, 16 steps) to 1.7 min (148 atoms, 4 k-points, 16 steps) on 16 vCPUs, summing to 11 min.", "r²SCAN+rVV10 single point, 18 runs: from 7 s (74 atoms, 4 k-points, cell with vacuum) to 73 s (148 atoms, 4 k-points, cell with vacuum) on 16 vCPUs, summing to 7.5 min.", "r²SCAN+rVV10 single point with band energies, 7 runs: from 5 s (74 atoms, 12 k-points, bands at 1 k-point) to 1.7 min (222 atoms, 6 k-points, bands at 12 k-points, cell with vacuum) on 16 vCPUs, summing to 6.0 min.", "HSE06 single point with band energies (74 atoms, 20 k-points, bands at 3 k-points): 69 s on 32 vCPUs (Intel Xeon).", "HSE06 single point, 5 runs (4 k-points, cell with vacuum): from 22 s (74 atoms) to 4.0 min (148 atoms) on 16 vCPUs, summing to 8.0 min.", "Together these used 19 vCPU-hours.", "These runs were for 5 cuts of its faces together."]}}